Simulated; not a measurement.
{"formula": "Ba2ZnPN", "space_group": "P2_1/m", "property": "Bader charges", "method": {"name": "r²SCAN+rVV10, with Bader's analysis of the density", "program": "our DFT code", "known_error": "In our tests on over 100 crystals, our DFT code's and VASP's mean charges of an element differed by 0.01 e in the median, and by about 0.3 e at most, in perchlorates, where our DFT code's match a calculation with all the electrons."}, "notes": ["A Bader charge is not an oxidation state: in a salt it's usually smaller, and in an alloy it also counts how the atoms share the space.", "Our own script averages the atoms' charges, and gives any maximum of the density on a bond between two like atoms of a non-metal or metalloid to those atoms."], "caution": "The crystal's structure or ground state is in some doubt; see the notes after the results.", "structure": {"cell": {"a": 7.034, "b": 4.08, "c": 9.05, "beta": 108.22}, "sites": [["Ba", "2e", 0.1811, 0.25, 0.3814], ["Ba", "2e", 0.2114, 0.25, 0.9633], ["Zn", "2e", 0.5343, 0.25, 0.7462], ["P", "2e", 0.655, 0.25, 0.3018], ["N", "2e", 0.822, 0.25, 0.827]], "relaxed_in": "r²SCAN+rVV10", "starting_structure": "a calculated one from the Alexandria database"}, "values": {"mean_charges_e": {"Ba": 1.34, "Zn": 0.5, "P": -1.47, "N": -1.7}, "mean_basin_volumes_Å3": {"Ba": 27.4, "Zn": 15.9, "P": 34.6, "N": 18.0}}, "ground_state": {"method": "r²SCAN+rVV10", "program": "our DFT code", "energy_above_hull_meV_per_atom": 30, "magnetic_order": "none"}, "notes_on_the_results": {"notes": ["The remaining notes are on the crystal's structure and ground state.", "At its size, the gap in r²SCAN+rVV10 is typically 20 to 40% too narrow, by our tests, and can be under half the real one."]}, "run_times": {"this_property": ["Our DFT code, r²SCAN+rVV10 single point with Bader charges (10 atoms, 144 k-points): 28 s on 4 vCPUs (AMD EPYC)."]}}